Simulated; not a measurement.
{"title": "Selective deposition: the packing of a layer of SiMe₃Cl [chlorotrimethylsilane] on bare Cu(111)", "series": [{"series": "Selective deposition: a layer of SiMe₃Cl [chlorotrimethylsilane] on each surface", "what_changes": "the surface"}, {"series": "Selective deposition: a layer of each inhibitor on bare Cu(111)", "what_changes": "the inhibitor"}], "layer": "a layer of SiC₃H₉ and Cl from SiMe₃Cl, held by Si–Cu bonds", "equation": "SiMe₃Cl → SiC₃H₉* + Cl*", "notation": "A star marks what is bound to the surface. The bonds to the face that are named or listed are only those of each molecule's largest fragment.", "method": {"slab": "The slab was cut from the bulk crystal, with 4 atomic layers. The lowest 2 are held at the bulk's places. Its pattern was then repeated in a wider cell. For this record DFT relaxed all but the 54 held atoms of the slab's 108 (Cu₁₀₈), in a periodic cell of 13.08 by 13.08 Å at 120° (1.48 nm²) that is 22.5 Å high.", "dft": "Plane-wave PAW DFT, with a cutoff of 510 eV (around which the plane waves fade out), a 2×2 mesh of k-points shifted from Γ by 0.5 and 0.5 of a step, Gaussian smearing of 0.2 eV and a dipole correction. Each gas is one molecule in a box, at the same cutoff. Structures were converged on r²SCAN+rVV10's own forces, nearly always to 0.04 eV/Å, and to 0.1 unless a doubt says otherwise, by our optimiser, in which a learned potential only chooses the next point. Each energy is then a single point with a search for lower electronic states, magnetic ones included. The values in optB88-vdW, rev-vdW-DF2 and RPBE are such single points on r²SCAN+rVV10's structures, and not those methods' own minima or saddles. RPBE has no dispersion term, so can put a state that dispersion binds, as it does a large adsorbed molecule, far too high.", "form": "Its form is the product of a first reaction on the clean face: scission of its Si–Cl bond.", "search": "Molecules were added one at a time, from 405 starts in all, which the potential PET-MAD (PET-MAD-S 1.6, learned from r²SCAN without spin), with D3(BJ) added, relaxed and ranked. The molecules could change their sites, and evenly spaced starts were tried too. The best were also annealed from 450 K with a second learned potential. At each listed coverage DFT took a few steps from the best few of each search, and relaxed the lowest. A lower packing may exist."}, "known_errors": ["This method's transition states missed our check against measurements: r²SCAN+rVV10 put 18 of 19, mostly of small molecules on silicon and metals, lower against the gas than experiments do, and was off by 0.38 eV on average (76% of their mean size, or 3.7 decades in a rate at 250 °C), and rev-vdW-DF2 by 0.30 eV (59%). A second check judged r²SCAN+rVV10's mean errors by pass marks that we fixed beforehand. Its measurements are mostly of small molecules, and its desorptions mostly of weakly bound ones, near 200 K. The 55 free-energy barriers to desorption from metals were 22% off, mostly too high, which passes, but is no better than guessing one value for all (rev-vdW-DF2 was 30% off, mostly too low, and misses). Without Au and Ag r²SCAN+rVV10's error is 32%, which would miss. The 31 on bare oxides and graphite were 18% off, which passes (rev-vdW-DF2 was 29% off, and misses). The 20 prefactors of desorption were 1.5 decades off, mostly too high, which only just passes, but is no better than guessing one value for all. The 16 free-energy barriers to a first reaction on metals were 26% off, mostly too low, which misses (rev-vdW-DF2 was 26% off, mostly too low, and misses). The 14 free-energy barriers to a layer's decomposition on metals were 51% off, mostly too high, which misses, and is no better than guessing one value for all (rev-vdW-DF2 was 50% off, and misses). The worst was four times too high, in a perfect layer that left its fragments no free site, and 3 more layers gave no value. The 10 chances that a precursor reacts at a collision were 4.2 decades off, too high in 8, which misses, and is no better than guessing one value for all (rev-vdW-DF2 was 4.0 decades off, too high in 8, and misses). About half of those references are our estimates from the dose that saturates a face, whereas the calculation is for its best site. The 12 chances that H₂ or CH₄ reacts at a collision with a metal were 1.6 decades off, too high in 12, which passes (rev-vdW-DF2 was 1.0 decades off, too high in 10, and passes). The 43 full layers' densities were 27% off, which misses. On metals the outcome was right for 42 of 43 molecules that react on heating, and 18 of 27 that leave whole, which misses. Another 5 of its slowest cases hadn't ended. No rate was checked for a precursor of Mo, Ru or Hf, on a native oxide, or for any precursor on a layer.", "Of 30 random early layers that were searched again, twice as hard and from another seed, 28 (nine on conductors) were compared in r²SCAN+rVV10, as the other two had since been given another form. The full layer's count changed in 10 (36%), by one molecule in seven and by two in three, so its density is rough. At the same coverage the mean energy of adding moved by 0.05 eV on average (4% of its mean size), either way. The first molecule's moved by over 0.1 eV in five, and by 0.69 eV (32%) at most.", "Every molecule takes one form, that of the first on the clean face, and counts only if it lies about as close to the face as that. Later reactions, such as further bonds to the face or cross-links, are left out, as are the barriers to adding each molecule. The cell holds a whole number of molecules, so the density comes in steps of 0.67 per nm². A real layer has disorder and gaps that so small a cell can't show.", "Energies are electronic ones, extrapolated to no smearing, with no zero-point, thermal or entropy terms and no spin–orbit coupling. They hold for this slab and coverage, and the slab's size wasn't varied for this case.", "These are calculated steps on ideal slabs, and no forecast of whether or where a film grows, even where the methods agree. A rule that we built on such steps called 22 of 50 published cases of selective deposition rightly (44%), where always saying “no selectivity” gets 25."], "coverages": {"about": "An energy of adding is the equation's, for each molecule that was added since the row before, and is negative where that is favourable. Heights are those of each molecule's top atom above the clean face's four highest heavy atoms. The hidden share and the widest opening (a circle's diameter) are of the molecules' van der Waals spheres, seen from straight above. The spacing is the mean distance to the nearest molecule's foot. Charges are Bader's, for each molecule's largest fragment. All but the energies are r²SCAN+rVV10's.", "in_order": [{"molecules": 0, "per_nm2": 0.0, "dipole_e_Å": 0.01, "work_function_eV": 4.94}, {"molecules": 1, "per_nm2": 0.7, "energy_of_adding_eV": {"r²SCAN+rVV10": -1.02, "rev-vdW-DF2": -0.57, "optB88-vdW": -0.6, "RPBE": 0.78}, "bonds_to_the_face": {"Si–Cu": {"for_each_molecule": 3.0, "mean_Å": 2.59}}, "heights_Å": [4.1], "spacing_Å": 13.1, "hidden_share": 0.29, "widest_opening_Å": 6.8, "charge_e": 0.06, "dipole_e_Å": 0.29, "work_function_eV": 4.59}, {"molecules": 2, "per_nm2": 1.3, "bonds_to_the_face": {"Si–Cu": {"for_each_molecule": 3.0, "mean_Å": 2.59}}, "heights_Å": [4.1, 4.1], "spacing_Å": 7.6, "hidden_share": 0.59, "widest_opening_Å": 6.1, "charge_e": 0.05, "dipole_e_Å": 0.47, "work_function_eV": 4.38}, {"molecules": 3, "per_nm2": 2.0, "is": "the full layer", "bonds_to_the_face": {"Si–Cu": {"for_each_molecule": 3.0, "mean_Å": 2.59}}, "heights_Å": [4.1, 4.1, 4.1], "spacing_Å": 7.6, "hidden_share": 0.88, "widest_opening_Å": 1.7, "charge_e": 0.05, "dipole_e_Å": 0.57, "work_function_eV": 4.25}, {"molecules": 4, "per_nm2": 2.7, "is": "one more than the full layer", "bonds_to_the_face": {"Si–Cu": {"for_each_molecule": 1.2, "mean_Å": 2.44}}, "heights_Å": [4.2, 4.2, 4.2, 4.5], "spacing_Å": 5.6, "hidden_share": 1.0, "widest_opening_Å": 0.3, "charge_e": 0.15, "dipole_e_Å": 0.56, "work_function_eV": 4.26}]}, "full_layer": {"criterion": "By our own criterion the layer is full once further molecules would each gain over 0.5 eV less than the first, on average. That is the least limit that we use.", "molecules": 3, "per_nm2": 2.0, "count_by_each_method_among_the_listed_coverages": {"r²SCAN+rVV10": 3, "rev-vdW-DF2": 3, "optB88-vdW": 3, "RPBE": 3}}, "values": [{"quantity": "the energy of adding the first molecule", "eV": {"r²SCAN+rVV10": -1.02, "rev-vdW-DF2": -0.57, "optB88-vdW": -0.6, "RPBE": 0.78}, "agreement": "The slab's 3 methods with dispersion agree on the sign, and span 0.45 eV, or 44% of r²SCAN+rVV10's value. RPBE, without dispersion, has the opposite sign to r²SCAN+rVV10."}, {"quantity": "the mean energy of adding a molecule, up to the full layer", "eV": {"r²SCAN+rVV10": -1.12, "rev-vdW-DF2": -0.68, "optB88-vdW": -0.73, "RPBE": 0.87}, "agreement": "The slab's 3 methods with dispersion agree on the sign, and span 0.44 eV, or 39% of r²SCAN+rVV10's value. RPBE, without dispersion, has the opposite sign to r²SCAN+rVV10."}], "notes": ["On a 3×3 mesh of k-points, r²SCAN+rVV10 moves the first molecule's energy by -0.01 eV (1%).", "On a 3×3 mesh of k-points, r²SCAN+rVV10 moves the full layer's mean energy by -0.02 eV (2%)."], "structure": {"about": "The full layer as r²SCAN+rVV10 relaxed it, in Å, without the hydrogens on carbon. The vacuum lies along +z.", "cell_in_the_plane": [[13.08, 0.0], [-6.54, 11.33]], "molecules": ["Si 5.81 10.06 14.34; C 4.94 11.56 15.11; C 7.54 10.06 15.12; C 4.94 8.56 15.10; Cl 1.44 2.50 14.05", "Si 5.81 2.51 14.34; C 7.54 2.51 15.11; C 4.94 1.01 15.10; C 4.94 4.01 15.11; Cl 7.99 6.28 14.05", "Si -0.73 6.29 14.34; C 1.00 6.28 15.11; C -1.60 4.78 15.10; C -1.60 7.78 15.11; Cl 1.45 10.05 14.05"], "atoms_of_the_face_that_they_are_bonded_to": "Cu -1.45 5.04 12.18; Cu 0.71 3.79 12.16; Cu 0.71 1.22 12.16; Cu 2.93 2.51 12.16; Cu 5.09 3.75 12.18; Cu 7.25 5.00 12.16; Cu -5.84 10.06 12.18; Cu 5.09 1.27 12.18; Cu 7.24 2.51 12.18; Cu 7.25 0.01 12.16; Cu -3.61 6.28 12.16; Cu -1.45 7.52 12.18; Cu 0.71 8.78 12.16; Cu 2.93 10.06 12.16; Cu 11.63 -0.03 12.18; Cu 0.70 6.28 12.18; Cu 5.09 8.82 12.18; Cu 7.25 7.57 12.16"}, "notes_on_the_results": {"doubts": ["By r²SCAN+rVV10 this form wouldn't be taken up in 100 s at 100 Pa and then stay for a second, between 100 and 300 °C, so the layer may not form."]}, "run_times": ["search for a layer's packing with the learned potential PET-MAD and D3(BJ), 5 runs (122 to 178 atoms): 439 to 1,433 s each on 32 vCPUs (AMD EPYC).", "r²SCAN+rVV10 relaxation, with the learned potential PET-MAD choosing the steps, 3 runs (108 to 136 atoms): 70 to 131 s each on 16 vCPUs (AMD EPYC).", "r²SCAN+rVV10 single point, with a search for lower electronic states, 7 runs (108 to 164 atoms): 823 to 1,167 s each on 16 vCPUs (AMD EPYC, Intel Xeon).", "anneals by molecular dynamics, and relaxations with a learned potential, and not DFT, 4 runs (122 to 164 atoms): 51 to 138 s each on one shared H100.", "r²SCAN+rVV10 start of a relaxation, with the learned potential PET-MAD choosing the steps, 20 runs (122 to 164 atoms): 126 to 333 s each on 16 vCPUs (AMD EPYC, Intel Xeon).", "r²SCAN+rVV10 relaxation of a molecule in the DFT code, with the learned potential PET-MAD choosing the steps (14 atoms): 35 s on 8 vCPUs (AMD EPYC).", "r²SCAN+rVV10 single point of a molecule in the DFT code, with a search for lower electronic states (14 atoms): 40 s on 8 vCPUs (AMD EPYC).", "search for a layer's weakest molecule with the learned potential PET-MAD and D3(BJ) (150 atoms): 20 s on 16 vCPUs (AMD EPYC).", "rev-vdW-DF2 single point, with a search for lower electronic states, 6 runs (108 to 164 atoms): 440 to 725 s each on 16 vCPUs (AMD EPYC).", "optB88-vdW single point, with a search for lower electronic states, 6 runs (108 to 164 atoms): 391 to 608 s each on 16 vCPUs (AMD EPYC, Intel Xeon).", "RPBE single point, with a search for lower electronic states, 6 runs (108 to 164 atoms): 458 to 626 s each on 16 vCPUs (AMD EPYC).", "rev-vdW-DF2 single point of a molecule in the DFT code, with a search for lower electronic states (14 atoms): 34 s on 8 vCPUs (AMD EPYC).", "optB88-vdW single point of a molecule in the DFT code, with a search for lower electronic states (14 atoms): 22 s on 8 vCPUs (AMD EPYC).", "RPBE single point of a molecule in the DFT code, with a search for lower electronic states (14 atoms): 22 s on 8 vCPUs (AMD EPYC).", "r²SCAN+rVV10 single point, with a search for lower electronic states, 3 runs (108 to 150 atoms): 606 to 762 s each on 32 vCPUs (AMD EPYC)."]}